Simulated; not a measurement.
{"series": "H at one Si vacancy (at Si139, a vacancy of Si) in a stack of SiO₂ on 4H-SiC(11-20), by the number of passivating atoms", "what_changes": "the number of passivating atoms", "about": "These values are gathered from the members' own records, and the series may have further members that aren't given here. A pair of members is compared in the methods that have both. The methods disagree on it if two put it in opposite orders, each by more than any stated margin, and it's otherwise too close to tell if one is within that margin. Signs are counted likewise. A percentage is null where the mean size is within the margin. Agreement between methods doesn't show that they're right.", "quantities": [{"quantity": "the binding energy against the free atoms or radicals, in eV, with the Fermi level at mid-gap in 4H-SiC", "methods_and_checks": ["Plane-wave PAW DFT, with waves that fade out about a cutoff of 510 eV and end at 561, the one k-point (¼, ¼, ¼) and 0.01 eV of Gaussian smearing. The meta-GGA r²SCAN and the screened hybrid HSE06 each relaxed all the atoms, at a fixed lattice. The learned potential PET-MAD proposed the forms. Each defect is in its lowest held charge, and a group such as OH is whole unless a note says otherwise. A layer's band edges are calculated apart, in the same functional on a k-mesh, and lined up by the potential at its inner atoms. They are the bulk material's, and lack a thin layer's confinement, though a monolayer's are those of the lone sheet. A crystal's have r²SCAN's shift from spin–orbit coupling, which nothing else has, and a glass's lie in the tails of its bands. Against 10 measured activation energies of H₂'s reaction with dangling bonds and of the H's loss, with zero-point terms, HSE06 was 0.35 eV off on average (16% of their size). That missed our marks, but beat predicting no change between like cases. The others' mean misses were: HISS 0.36 eV (17%), r²SCAN 0.39 eV (18%). At the Si and Ge of a channel, its barriers counted from H₂ in the gas were on average 0.33 eV too low (21%), and its energies to free an H atom 0.48 eV too high (18%). Some of the measured barriers count from H₂ dissolved in the oxide, which could move that first error by 0.1 eV (6%) either way. Those are all in Si, SiGe, SiC or SiO₂, and no other material's, passivant's or step's energy was checked. r²SCAN's anharmonic X–H stretches were on average 2.6% from 12 measured ones, some of them on free surfaces. That failed our check, as it did no better between like cases than predicting no change. Against 10 measured levels of dangling bonds at Si and SiC under SiO₂, HSE06 was 0.58 eV off on average (28% of the gap). That failed our check, as it did no better between like cases than predicting no change. On Si its +1/0 levels were on average 0.31 eV too low (28%), and its 0/−1 levels 0.13 eV too high (12%). On SiC those of a C adatom over a second-layer C, which may not be the measured centre, were 2.01 eV too high (62%). On the hollow site, which was tried afterwards, its +1/0 level was 0.43 eV too low (13%), and its 0/−1 level 0.92 eV too high (28%). Against 46 measured levels of main-group defects in bulk crystals, placed in the middle of such stacks' channels, HSE06 gave a value for 43, and was 0.13 eV off on average (7% of the gap). That missed our marks, but beat predicting no change between like cases. Against 24 measured levels of transition metals placed likewise, HSE06 was 0.18 eV off on average (13% of the gap). That passed our check. Against 9 measured levels in insulators, which are less surely assigned, HSE06 gave a value for 7, and was 0.54 eV off on average (8% of the insulator's calculated gap), mostly too low. That missed our marks, but beat predicting no change between like cases. Against 36 measured valence offsets at insulators, HSE06 was 0.73 eV off on average (36% of their size), mostly too low. That missed our marks, but beat predicting no change between like cases. HSE06's isotropic hyperfine couplings were a median of 22% from 9 measured ones. That missed our marks, but beat predicting no change between like cases."], "members": [{"member": "H", "note": "At mid-gap HSE06 has the charge +1 when bare, and +1 with the passivant. In HSE06's charge +2 the passivant has left the vacancy's neighbours, and bonds only to O205. The stack's own C130 lies within 1.2 Å of the vacant site, so that charge's energies and levels aren't those of an open vacancy. In HSE06's charge +1 the passivant has left the vacancy's neighbours, and bonds only to O205. The stack's own C130 lies within 1.2 Å of the vacant site, so that charge's energies and levels aren't those of an open vacancy. In HSE06's charge 0 the passivant has left the vacancy's neighbours, and bonds only to O205. The stack's own C130 lies within 1.2 Å of the vacant site, so that charge's energies and levels aren't those of an open vacancy. Bare: In HSE06's charge +2, +1, 0 and −1 a neighbouring C has moved into the vacant site and left its own, which makes another defect. So a level between such a charge and another joins two different defects. Bare: In charge −1 the atoms ended in different forms in HSE06 and r²SCAN, so part of their difference is one of structure. Bare: In HSE06's charge +2 and +1 the defect's rebonding has left Si145 short of a bond, about 4 Å away and 0.3 Å into the 4H-SiC from interface 1, 4H-SiC(11-20) under SiO₂. A carrier on such an atom counts as staying at the defect, but the place given and the model of the images don't follow it there. With the passivant: In HSE06's charge +2, +1 and 0 a neighbouring C has moved into the vacant site and left its own, which makes another defect. So a level between such a charge and another joins two different defects. With the passivant: In HSE06's charge +2, +1 and 0 the defect's rebonding has left Si129 short of a bond, about 3 Å away and 2.4 Å into the 4H-SiC from interface 1, 4H-SiC(11-20) under SiO₂. In HSE06's charge +2, +1 and 0 the defect's rebonding has left Si145 short of a bond, about 3 Å away and 0.8 Å into the 4H-SiC from interface 1, 4H-SiC(11-20) under SiO₂. In HSE06's charge +2 the defect's rebonding has left C148 short of a bond, about 4 Å away and 1.0 Å into the 4H-SiC from interface 1, 4H-SiC(11-20) under SiO₂. In charge +2 an unpaired electron is centred there. In HSE06's charge +1 and 0 the defect's rebonding has left Si113 short of a bond, about 3 Å away and 3.6 Å into the 4H-SiC from interface 1, 4H-SiC(11-20) under SiO₂. A carrier on such an atom counts as staying at the defect, but the place given and the model of the images don't follow it there. "}, {"member": "2 H", "note": "At mid-gap HSE06 has the charge +1 when bare, and −1 with the passivant. Bare: In HSE06's charge +2, +1, 0 and −1 a neighbouring C has moved into the vacant site and left its own, which makes another defect. So a level between such a charge and another joins two different defects. Bare: In charge −1 the atoms ended in different forms in HSE06 and r²SCAN, so part of their difference is one of structure.", "HSE06": 6.71, "HISS": 7.15, "r²SCAN": 7.36}, {"member": "3 H", "note": "At mid-gap HSE06 has the charge +1 when bare, and −1 with the passivant. Bare: In HSE06's charge +2, +1, 0 and −1 a neighbouring C has moved into the vacant site and left its own, which makes another defect. So a level between such a charge and another joins two different defects. Bare: In charge −1 the atoms ended in different forms in HSE06 and r²SCAN, so part of their difference is one of structure. Bare: In HSE06's charge +2 and +1 the defect's rebonding has left Si145 short of a bond, about 4 Å away and 0.3 Å into the 4H-SiC from interface 1, 4H-SiC(11-20) under SiO₂. A carrier on such an atom counts as staying at the defect, but the place given and the model of the images don't follow it there. ", "HSE06": 10.71, "HISS": 11.13, "r²SCAN": 11.26}, {"member": "4 H", "note": "At mid-gap HSE06 has the charge +1 when bare, and 0 with the passivant. Bare: In HSE06's charge +2, +1, 0 and −1 a neighbouring C has moved into the vacant site and left its own, which makes another defect. So a level between such a charge and another joins two different defects. Bare: In charge −1 the atoms ended in different forms in HSE06 and r²SCAN, so part of their difference is one of structure. Bare: In HSE06's charge +2 and +1 the defect's rebonding has left Si145 short of a bond, about 4 Å away and 0.3 Å into the 4H-SiC from interface 1, 4H-SiC(11-20) under SiO₂. A carrier on such an atom counts as staying at the defect, but the place given and the model of the images don't follow it there. ", "HSE06": 14.44, "HISS": 14.98, "r²SCAN": 14.86}]}, {"quantity": "the energy that passivation takes up, in eV, with atoms exchanged with their elements and the Fermi level at mid-gap in 4H-SiC", "methods_and_checks": ["Plane-wave PAW DFT, with waves that fade out about a cutoff of 510 eV and end at 561, the one k-point (¼, ¼, ¼) and 0.01 eV of Gaussian smearing. The meta-GGA r²SCAN and the screened hybrid HSE06 each relaxed all the atoms, at a fixed lattice. The learned potential PET-MAD proposed the forms. Each defect is in its lowest held charge, and a group such as OH is whole unless a note says otherwise. A layer's band edges are calculated apart, in the same functional on a k-mesh, and lined up by the potential at its inner atoms. They are the bulk material's, and lack a thin layer's confinement, though a monolayer's are those of the lone sheet. A crystal's have r²SCAN's shift from spin–orbit coupling, which nothing else has, and a glass's lie in the tails of its bands. Against 10 measured activation energies of H₂'s reaction with dangling bonds and of the H's loss, with zero-point terms, HSE06 was 0.35 eV off on average (16% of their size). That missed our marks, but beat predicting no change between like cases. The others' mean misses were: HISS 0.36 eV (17%), r²SCAN 0.39 eV (18%). At the Si and Ge of a channel, its barriers counted from H₂ in the gas were on average 0.33 eV too low (21%), and its energies to free an H atom 0.48 eV too high (18%). Some of the measured barriers count from H₂ dissolved in the oxide, which could move that first error by 0.1 eV (6%) either way. Those are all in Si, SiGe, SiC or SiO₂, and no other material's, passivant's or step's energy was checked. r²SCAN's anharmonic X–H stretches were on average 2.6% from 12 measured ones, some of them on free surfaces. That failed our check, as it did no better between like cases than predicting no change. Against 10 measured levels of dangling bonds at Si and SiC under SiO₂, HSE06 was 0.58 eV off on average (28% of the gap). That failed our check, as it did no better between like cases than predicting no change. On Si its +1/0 levels were on average 0.31 eV too low (28%), and its 0/−1 levels 0.13 eV too high (12%). On SiC those of a C adatom over a second-layer C, which may not be the measured centre, were 2.01 eV too high (62%). On the hollow site, which was tried afterwards, its +1/0 level was 0.43 eV too low (13%), and its 0/−1 level 0.92 eV too high (28%). Against 46 measured levels of main-group defects in bulk crystals, placed in the middle of such stacks' channels, HSE06 gave a value for 43, and was 0.13 eV off on average (7% of the gap). That missed our marks, but beat predicting no change between like cases. Against 24 measured levels of transition metals placed likewise, HSE06 was 0.18 eV off on average (13% of the gap). That passed our check. Against 9 measured levels in insulators, which are less surely assigned, HSE06 gave a value for 7, and was 0.54 eV off on average (8% of the insulator's calculated gap), mostly too low. That missed our marks, but beat predicting no change between like cases. Against 36 measured valence offsets at insulators, HSE06 was 0.73 eV off on average (36% of their size), mostly too low. That missed our marks, but beat predicting no change between like cases. HSE06's isotropic hyperfine couplings were a median of 22% from 9 measured ones. That missed our marks, but beat predicting no change between like cases."], "members": [{"member": "H", "note": "At mid-gap HSE06 has the charge +1 when bare, and +1 with the passivant. In HSE06's charge +2 the passivant has left the vacancy's neighbours, and bonds only to O205. The stack's own C130 lies within 1.2 Å of the vacant site, so that charge's energies and levels aren't those of an open vacancy. In HSE06's charge +1 the passivant has left the vacancy's neighbours, and bonds only to O205. The stack's own C130 lies within 1.2 Å of the vacant site, so that charge's energies and levels aren't those of an open vacancy. In HSE06's charge 0 the passivant has left the vacancy's neighbours, and bonds only to O205. The stack's own C130 lies within 1.2 Å of the vacant site, so that charge's energies and levels aren't those of an open vacancy. Bare: In HSE06's charge +2, +1, 0 and −1 a neighbouring C has moved into the vacant site and left its own, which makes another defect. So a level between such a charge and another joins two different defects. Bare: In charge −1 the atoms ended in different forms in HSE06 and r²SCAN, so part of their difference is one of structure. Bare: In HSE06's charge +2 and +1 the defect's rebonding has left Si145 short of a bond, about 4 Å away and 0.3 Å into the 4H-SiC from interface 1, 4H-SiC(11-20) under SiO₂. A carrier on such an atom counts as staying at the defect, but the place given and the model of the images don't follow it there. With the passivant: In HSE06's charge +2, +1 and 0 a neighbouring C has moved into the vacant site and left its own, which makes another defect. So a level between such a charge and another joins two different defects. With the passivant: In HSE06's charge +2, +1 and 0 the defect's rebonding has left Si129 short of a bond, about 3 Å away and 2.4 Å into the 4H-SiC from interface 1, 4H-SiC(11-20) under SiO₂. In HSE06's charge +2, +1 and 0 the defect's rebonding has left Si145 short of a bond, about 3 Å away and 0.8 Å into the 4H-SiC from interface 1, 4H-SiC(11-20) under SiO₂. In HSE06's charge +2 the defect's rebonding has left C148 short of a bond, about 4 Å away and 1.0 Å into the 4H-SiC from interface 1, 4H-SiC(11-20) under SiO₂. In charge +2 an unpaired electron is centred there. In HSE06's charge +1 and 0 the defect's rebonding has left Si113 short of a bond, about 3 Å away and 3.6 Å into the 4H-SiC from interface 1, 4H-SiC(11-20) under SiO₂. A carrier on such an atom counts as staying at the defect, but the place given and the model of the images don't follow it there. "}, {"member": "2 H", "note": "At mid-gap HSE06 has the charge +1 when bare, and −1 with the passivant. Bare: In HSE06's charge +2, +1, 0 and −1 a neighbouring C has moved into the vacant site and left its own, which makes another defect. So a level between such a charge and another joins two different defects. Bare: In charge −1 the atoms ended in different forms in HSE06 and r²SCAN, so part of their difference is one of structure.", "HSE06": -2.18, "HISS": -2.62, "r²SCAN": -2.69}, {"member": "3 H", "note": "At mid-gap HSE06 has the charge +1 when bare, and −1 with the passivant. Bare: In HSE06's charge +2, +1, 0 and −1 a neighbouring C has moved into the vacant site and left its own, which makes another defect. So a level between such a charge and another joins two different defects. Bare: In charge −1 the atoms ended in different forms in HSE06 and r²SCAN, so part of their difference is one of structure. Bare: In HSE06's charge +2 and +1 the defect's rebonding has left Si145 short of a bond, about 4 Å away and 0.3 Å into the 4H-SiC from interface 1, 4H-SiC(11-20) under SiO₂. A carrier on such an atom counts as staying at the defect, but the place given and the model of the images don't follow it there. ", "HSE06": -3.91, "HISS": -4.34, "r²SCAN": -4.26}, {"member": "4 H", "note": "At mid-gap HSE06 has the charge +1 when bare, and 0 with the passivant. Bare: In HSE06's charge +2, +1, 0 and −1 a neighbouring C has moved into the vacant site and left its own, which makes another defect. So a level between such a charge and another joins two different defects. Bare: In charge −1 the atoms ended in different forms in HSE06 and r²SCAN, so part of their difference is one of structure. Bare: In HSE06's charge +2 and +1 the defect's rebonding has left Si145 short of a bond, about 4 Å away and 0.3 Å into the 4H-SiC from interface 1, 4H-SiC(11-20) under SiO₂. A carrier on such an atom counts as staying at the defect, but the place given and the model of the images don't follow it there. ", "HSE06": -5.38, "HISS": -5.93, "r²SCAN": -5.53}]}, {"quantity": "the level +1/0 with the passivant, in eV over the valence edge of 4H-SiC", "methods_and_checks": ["Plane-wave PAW DFT, with waves that fade out about a cutoff of 510 eV and end at 561, the one k-point (¼, ¼, ¼) and 0.01 eV of Gaussian smearing. The meta-GGA r²SCAN and the screened hybrid HSE06 each relaxed all the atoms, at a fixed lattice. The learned potential PET-MAD proposed the forms. Each defect is in its lowest held charge, and a group such as OH is whole unless a note says otherwise. A layer's band edges are calculated apart, in the same functional on a k-mesh, and lined up by the potential at its inner atoms. They are the bulk material's, and lack a thin layer's confinement, though a monolayer's are those of the lone sheet. A crystal's have r²SCAN's shift from spin–orbit coupling, which nothing else has, and a glass's lie in the tails of its bands. Against 10 measured activation energies of H₂'s reaction with dangling bonds and of the H's loss, with zero-point terms, HSE06 was 0.35 eV off on average (16% of their size). That missed our marks, but beat predicting no change between like cases. The others' mean misses were: HISS 0.36 eV (17%), r²SCAN 0.39 eV (18%). At the Si and Ge of a channel, its barriers counted from H₂ in the gas were on average 0.33 eV too low (21%), and its energies to free an H atom 0.48 eV too high (18%). Some of the measured barriers count from H₂ dissolved in the oxide, which could move that first error by 0.1 eV (6%) either way. Those are all in Si, SiGe, SiC or SiO₂, and no other material's, passivant's or step's energy was checked. r²SCAN's anharmonic X–H stretches were on average 2.6% from 12 measured ones, some of them on free surfaces. That failed our check, as it did no better between like cases than predicting no change. Against 10 measured levels of dangling bonds at Si and SiC under SiO₂, HSE06 was 0.58 eV off on average (28% of the gap). That failed our check, as it did no better between like cases than predicting no change. On Si its +1/0 levels were on average 0.31 eV too low (28%), and its 0/−1 levels 0.13 eV too high (12%). On SiC those of a C adatom over a second-layer C, which may not be the measured centre, were 2.01 eV too high (62%). On the hollow site, which was tried afterwards, its +1/0 level was 0.43 eV too low (13%), and its 0/−1 level 0.92 eV too high (28%). Against 46 measured levels of main-group defects in bulk crystals, placed in the middle of such stacks' channels, HSE06 gave a value for 43, and was 0.13 eV off on average (7% of the gap). That missed our marks, but beat predicting no change between like cases. Against 24 measured levels of transition metals placed likewise, HSE06 was 0.18 eV off on average (13% of the gap). That passed our check. Against 9 measured levels in insulators, which are less surely assigned, HSE06 gave a value for 7, and was 0.54 eV off on average (8% of the insulator's calculated gap), mostly too low. That missed our marks, but beat predicting no change between like cases. Against 36 measured valence offsets at insulators, HSE06 was 0.73 eV off on average (36% of their size), mostly too low. That missed our marks, but beat predicting no change between like cases. HSE06's isotropic hyperfine couplings were a median of 22% from 9 measured ones. That missed our marks, but beat predicting no change between like cases."], "members": [{"member": "H", "note": "In HSE06's charge +2 the passivant has left the vacancy's neighbours, and bonds only to O205. The stack's own C130 lies within 1.2 Å of the vacant site, so that charge's energies and levels aren't those of an open vacancy. In HSE06's charge +1 the passivant has left the vacancy's neighbours, and bonds only to O205. The stack's own C130 lies within 1.2 Å of the vacant site, so that charge's energies and levels aren't those of an open vacancy. In HSE06's charge 0 the passivant has left the vacancy's neighbours, and bonds only to O205. The stack's own C130 lies within 1.2 Å of the vacant site, so that charge's energies and levels aren't those of an open vacancy. Bare: In HSE06's charge +2, +1, 0 and −1 a neighbouring C has moved into the vacant site and left its own, which makes another defect. So a level between such a charge and another joins two different defects. Bare: In charge −1 the atoms ended in different forms in HSE06 and r²SCAN, so part of their difference is one of structure. Bare: In HSE06's charge +2 and +1 the defect's rebonding has left Si145 short of a bond, about 4 Å away and 0.3 Å into the 4H-SiC from interface 1, 4H-SiC(11-20) under SiO₂. A carrier on such an atom counts as staying at the defect, but the place given and the model of the images don't follow it there. With the passivant: In HSE06's charge +2, +1 and 0 a neighbouring C has moved into the vacant site and left its own, which makes another defect. So a level between such a charge and another joins two different defects. With the passivant: In HSE06's charge +2, +1 and 0 the defect's rebonding has left Si129 short of a bond, about 3 Å away and 2.4 Å into the 4H-SiC from interface 1, 4H-SiC(11-20) under SiO₂. In HSE06's charge +2, +1 and 0 the defect's rebonding has left Si145 short of a bond, about 3 Å away and 0.8 Å into the 4H-SiC from interface 1, 4H-SiC(11-20) under SiO₂. In HSE06's charge +2 the defect's rebonding has left C148 short of a bond, about 4 Å away and 1.0 Å into the 4H-SiC from interface 1, 4H-SiC(11-20) under SiO₂. In charge +2 an unpaired electron is centred there. In HSE06's charge +1 and 0 the defect's rebonding has left Si113 short of a bond, about 3 Å away and 3.6 Å into the 4H-SiC from interface 1, 4H-SiC(11-20) under SiO₂. A carrier on such an atom counts as staying at the defect, but the place given and the model of the images don't follow it there. "}, {"member": "3 H", "note": "Bare: In HSE06's charge +2, +1, 0 and −1 a neighbouring C has moved into the vacant site and left its own, which makes another defect. So a level between such a charge and another joins two different defects. Bare: In charge −1 the atoms ended in different forms in HSE06 and r²SCAN, so part of their difference is one of structure. Bare: In HSE06's charge +2 and +1 the defect's rebonding has left Si145 short of a bond, about 4 Å away and 0.3 Å into the 4H-SiC from interface 1, 4H-SiC(11-20) under SiO₂. A carrier on such an atom counts as staying at the defect, but the place given and the model of the images don't follow it there. ", "HSE06": -0.23, "HISS": -0.08, "TASK": -0.87}]}, {"quantity": "the level 0/−1 with the passivant, in eV over the valence edge of 4H-SiC", "methods_and_checks": ["Plane-wave PAW DFT, with waves that fade out about a cutoff of 510 eV and end at 561, the one k-point (¼, ¼, ¼) and 0.01 eV of Gaussian smearing. The meta-GGA r²SCAN and the screened hybrid HSE06 each relaxed all the atoms, at a fixed lattice. The learned potential PET-MAD proposed the forms. Each defect is in its lowest held charge, and a group such as OH is whole unless a note says otherwise. A layer's band edges are calculated apart, in the same functional on a k-mesh, and lined up by the potential at its inner atoms. They are the bulk material's, and lack a thin layer's confinement, though a monolayer's are those of the lone sheet. A crystal's have r²SCAN's shift from spin–orbit coupling, which nothing else has, and a glass's lie in the tails of its bands. Against 10 measured activation energies of H₂'s reaction with dangling bonds and of the H's loss, with zero-point terms, HSE06 was 0.35 eV off on average (16% of their size). That missed our marks, but beat predicting no change between like cases. The others' mean misses were: HISS 0.36 eV (17%), r²SCAN 0.39 eV (18%). At the Si and Ge of a channel, its barriers counted from H₂ in the gas were on average 0.33 eV too low (21%), and its energies to free an H atom 0.48 eV too high (18%). Some of the measured barriers count from H₂ dissolved in the oxide, which could move that first error by 0.1 eV (6%) either way. Those are all in Si, SiGe, SiC or SiO₂, and no other material's, passivant's or step's energy was checked. r²SCAN's anharmonic X–H stretches were on average 2.6% from 12 measured ones, some of them on free surfaces. That failed our check, as it did no better between like cases than predicting no change. Against 10 measured levels of dangling bonds at Si and SiC under SiO₂, HSE06 was 0.58 eV off on average (28% of the gap). That failed our check, as it did no better between like cases than predicting no change. On Si its +1/0 levels were on average 0.31 eV too low (28%), and its 0/−1 levels 0.13 eV too high (12%). On SiC those of a C adatom over a second-layer C, which may not be the measured centre, were 2.01 eV too high (62%). On the hollow site, which was tried afterwards, its +1/0 level was 0.43 eV too low (13%), and its 0/−1 level 0.92 eV too high (28%). Against 46 measured levels of main-group defects in bulk crystals, placed in the middle of such stacks' channels, HSE06 gave a value for 43, and was 0.13 eV off on average (7% of the gap). That missed our marks, but beat predicting no change between like cases. Against 24 measured levels of transition metals placed likewise, HSE06 was 0.18 eV off on average (13% of the gap). That passed our check. Against 9 measured levels in insulators, which are less surely assigned, HSE06 gave a value for 7, and was 0.54 eV off on average (8% of the insulator's calculated gap), mostly too low. That missed our marks, but beat predicting no change between like cases. Against 36 measured valence offsets at insulators, HSE06 was 0.73 eV off on average (36% of their size), mostly too low. That missed our marks, but beat predicting no change between like cases. HSE06's isotropic hyperfine couplings were a median of 22% from 9 measured ones. That missed our marks, but beat predicting no change between like cases."], "members": [{"member": "H", "note": "In HSE06's charge +2 the passivant has left the vacancy's neighbours, and bonds only to O205. The stack's own C130 lies within 1.2 Å of the vacant site, so that charge's energies and levels aren't those of an open vacancy. In HSE06's charge +1 the passivant has left the vacancy's neighbours, and bonds only to O205. The stack's own C130 lies within 1.2 Å of the vacant site, so that charge's energies and levels aren't those of an open vacancy. In HSE06's charge 0 the passivant has left the vacancy's neighbours, and bonds only to O205. The stack's own C130 lies within 1.2 Å of the vacant site, so that charge's energies and levels aren't those of an open vacancy. Bare: In HSE06's charge +2, +1, 0 and −1 a neighbouring C has moved into the vacant site and left its own, which makes another defect. So a level between such a charge and another joins two different defects. Bare: In charge −1 the atoms ended in different forms in HSE06 and r²SCAN, so part of their difference is one of structure. Bare: In HSE06's charge +2 and +1 the defect's rebonding has left Si145 short of a bond, about 4 Å away and 0.3 Å into the 4H-SiC from interface 1, 4H-SiC(11-20) under SiO₂. A carrier on such an atom counts as staying at the defect, but the place given and the model of the images don't follow it there. With the passivant: In HSE06's charge +2, +1 and 0 a neighbouring C has moved into the vacant site and left its own, which makes another defect. So a level between such a charge and another joins two different defects. With the passivant: In HSE06's charge +2, +1 and 0 the defect's rebonding has left Si129 short of a bond, about 3 Å away and 2.4 Å into the 4H-SiC from interface 1, 4H-SiC(11-20) under SiO₂. In HSE06's charge +2, +1 and 0 the defect's rebonding has left Si145 short of a bond, about 3 Å away and 0.8 Å into the 4H-SiC from interface 1, 4H-SiC(11-20) under SiO₂. In HSE06's charge +2 the defect's rebonding has left C148 short of a bond, about 4 Å away and 1.0 Å into the 4H-SiC from interface 1, 4H-SiC(11-20) under SiO₂. In charge +2 an unpaired electron is centred there. In HSE06's charge +1 and 0 the defect's rebonding has left Si113 short of a bond, about 3 Å away and 3.6 Å into the 4H-SiC from interface 1, 4H-SiC(11-20) under SiO₂. A carrier on such an atom counts as staying at the defect, but the place given and the model of the images don't follow it there. "}, {"member": "2 H", "note": "Bare: In HSE06's charge +2, +1, 0 and −1 a neighbouring C has moved into the vacant site and left its own, which makes another defect. So a level between such a charge and another joins two different defects. Bare: In charge −1 the atoms ended in different forms in HSE06 and r²SCAN, so part of their difference is one of structure.", "HSE06": 1.54, "HISS": 1.99}, {"member": "3 H", "note": "Bare: In HSE06's charge +2, +1, 0 and −1 a neighbouring C has moved into the vacant site and left its own, which makes another defect. So a level between such a charge and another joins two different defects. Bare: In charge −1 the atoms ended in different forms in HSE06 and r²SCAN, so part of their difference is one of structure. Bare: In HSE06's charge +2 and +1 the defect's rebonding has left Si145 short of a bond, about 4 Å away and 0.3 Å into the 4H-SiC from interface 1, 4H-SiC(11-20) under SiO₂. A carrier on such an atom counts as staying at the defect, but the place given and the model of the images don't follow it there. ", "HSE06": 1.48, "HISS": 1.93, "TASK": 1.13, "r²SCAN": 1.14}]}, {"quantity": "the level −1/−2 with the passivant, in eV over the valence edge of 4H-SiC", "methods_and_checks": ["Plane-wave PAW DFT, with waves that fade out about a cutoff of 510 eV and end at 561, the one k-point (¼, ¼, ¼) and 0.01 eV of Gaussian smearing. The meta-GGA r²SCAN and the screened hybrid HSE06 each relaxed all the atoms, at a fixed lattice. The learned potential PET-MAD proposed the forms. Each defect is in its lowest held charge, and a group such as OH is whole unless a note says otherwise. A layer's band edges are calculated apart, in the same functional on a k-mesh, and lined up by the potential at its inner atoms. They are the bulk material's, and lack a thin layer's confinement, though a monolayer's are those of the lone sheet. A crystal's have r²SCAN's shift from spin–orbit coupling, which nothing else has, and a glass's lie in the tails of its bands. Against 10 measured activation energies of H₂'s reaction with dangling bonds and of the H's loss, with zero-point terms, HSE06 was 0.35 eV off on average (16% of their size). That missed our marks, but beat predicting no change between like cases. The others' mean misses were: HISS 0.36 eV (17%), r²SCAN 0.39 eV (18%). At the Si and Ge of a channel, its barriers counted from H₂ in the gas were on average 0.33 eV too low (21%), and its energies to free an H atom 0.48 eV too high (18%). Some of the measured barriers count from H₂ dissolved in the oxide, which could move that first error by 0.1 eV (6%) either way. Those are all in Si, SiGe, SiC or SiO₂, and no other material's, passivant's or step's energy was checked. r²SCAN's anharmonic X–H stretches were on average 2.6% from 12 measured ones, some of them on free surfaces. That failed our check, as it did no better between like cases than predicting no change. Against 10 measured levels of dangling bonds at Si and SiC under SiO₂, HSE06 was 0.58 eV off on average (28% of the gap). That failed our check, as it did no better between like cases than predicting no change. On Si its +1/0 levels were on average 0.31 eV too low (28%), and its 0/−1 levels 0.13 eV too high (12%). On SiC those of a C adatom over a second-layer C, which may not be the measured centre, were 2.01 eV too high (62%). On the hollow site, which was tried afterwards, its +1/0 level was 0.43 eV too low (13%), and its 0/−1 level 0.92 eV too high (28%). Against 46 measured levels of main-group defects in bulk crystals, placed in the middle of such stacks' channels, HSE06 gave a value for 43, and was 0.13 eV off on average (7% of the gap). That missed our marks, but beat predicting no change between like cases. Against 24 measured levels of transition metals placed likewise, HSE06 was 0.18 eV off on average (13% of the gap). That passed our check. Against 9 measured levels in insulators, which are less surely assigned, HSE06 gave a value for 7, and was 0.54 eV off on average (8% of the insulator's calculated gap), mostly too low. That missed our marks, but beat predicting no change between like cases. Against 36 measured valence offsets at insulators, HSE06 was 0.73 eV off on average (36% of their size), mostly too low. That missed our marks, but beat predicting no change between like cases. HSE06's isotropic hyperfine couplings were a median of 22% from 9 measured ones. That missed our marks, but beat predicting no change between like cases."], "members": [{"member": "H", "note": "In HSE06's charge +2 the passivant has left the vacancy's neighbours, and bonds only to O205. The stack's own C130 lies within 1.2 Å of the vacant site, so that charge's energies and levels aren't those of an open vacancy. In HSE06's charge +1 the passivant has left the vacancy's neighbours, and bonds only to O205. The stack's own C130 lies within 1.2 Å of the vacant site, so that charge's energies and levels aren't those of an open vacancy. In HSE06's charge 0 the passivant has left the vacancy's neighbours, and bonds only to O205. The stack's own C130 lies within 1.2 Å of the vacant site, so that charge's energies and levels aren't those of an open vacancy. Bare: In HSE06's charge +2, +1, 0 and −1 a neighbouring C has moved into the vacant site and left its own, which makes another defect. So a level between such a charge and another joins two different defects. Bare: In charge −1 the atoms ended in different forms in HSE06 and r²SCAN, so part of their difference is one of structure. Bare: In HSE06's charge +2 and +1 the defect's rebonding has left Si145 short of a bond, about 4 Å away and 0.3 Å into the 4H-SiC from interface 1, 4H-SiC(11-20) under SiO₂. A carrier on such an atom counts as staying at the defect, but the place given and the model of the images don't follow it there. With the passivant: In HSE06's charge +2, +1 and 0 a neighbouring C has moved into the vacant site and left its own, which makes another defect. So a level between such a charge and another joins two different defects. With the passivant: In HSE06's charge +2, +1 and 0 the defect's rebonding has left Si129 short of a bond, about 3 Å away and 2.4 Å into the 4H-SiC from interface 1, 4H-SiC(11-20) under SiO₂. In HSE06's charge +2, +1 and 0 the defect's rebonding has left Si145 short of a bond, about 3 Å away and 0.8 Å into the 4H-SiC from interface 1, 4H-SiC(11-20) under SiO₂. In HSE06's charge +2 the defect's rebonding has left C148 short of a bond, about 4 Å away and 1.0 Å into the 4H-SiC from interface 1, 4H-SiC(11-20) under SiO₂. In charge +2 an unpaired electron is centred there. In HSE06's charge +1 and 0 the defect's rebonding has left Si113 short of a bond, about 3 Å away and 3.6 Å into the 4H-SiC from interface 1, 4H-SiC(11-20) under SiO₂. A carrier on such an atom counts as staying at the defect, but the place given and the model of the images don't follow it there. ", "HSE06": 2.45, "HISS": 2.86, "TASK": 2.04, "r²SCAN": 2.08}, {"member": "2 H", "note": "Bare: In HSE06's charge +2, +1, 0 and −1 a neighbouring C has moved into the vacant site and left its own, which makes another defect. So a level between such a charge and another joins two different defects. Bare: In charge −1 the atoms ended in different forms in HSE06 and r²SCAN, so part of their difference is one of structure.", "HISS": 2.8, "TASK": 2.01, "r²SCAN": 1.96}]}]}